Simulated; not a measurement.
{"formula": "C4H12N6NiS2", "space_group": "P2_1/c", "property": "Bader charges", "method": {"name": "r²SCAN+rVV10, with Bader's analysis of the density", "program": "our DFT code", "known_error": "In our tests on over 100 crystals, our DFT code's and VASP's mean charges of an element differed by 0.01 e in the median, and by about 0.3 e at most, in perchlorates, where our DFT code's match a calculation with all the electrons."}, "notes": ["Sites are numbered by element in the order of the structure's list, and are given only where an element's atoms differ by 0.05 e or more.", "A Bader charge is not an oxidation state: in a salt it's usually smaller, and in an alloy it also counts how the atoms share the space.", "Our own script averages the atoms' charges, and gives any maximum of the density on a bond between two like atoms of a non-metal or metalloid to those atoms."], "caution": "The crystal's structure or ground state is in some doubt; see the notes after the results.", "structure": {"cell": {"a": 9.842, "b": 4.55, "c": 11.903, "beta": 120.98}, "sites": [["Ni", "2a", 0, 0, 0], ["C", "4e", 0.2334, 0.1106, 0.705], ["C", "4e", 0.3761, 0.7382, 0.3843], ["N", "4e", 0.023, 0.7432, 0.3809], ["N", "4e", 0.1104, 0.0925, 0.7179], ["N", "4e", 0.3678, 0.532, 0.2889], ["H", "4e", 0.0645, 0.6223, 0.3304], ["H", "4e", 0.1084, 0.603, 0.9365], ["H", "4e", 0.2861, 0.5906, 0.8371], ["H", "4e", 0.36, 0.6294, 0.4586], ["H", "4e", 0.4649, 0.5039, 0.2819], ["H", "4e", 0.4932, 0.6622, 0.9323], ["S", "4e", 0.2335, 0.1829, 0.0803]], "relaxed_in": "r²SCAN+rVV10", "starting_structure": "a measured one from the Crystallography Open Database"}, "values": {"mean_charges_e": {"Ni": 0.72, "C": 0.73, "N": -1.0, "H": 0.25, "S": -0.29}, "charges_of_unlike_sites_e": {"C1": 1.11, "C2": 0.35, "N1": -0.79, "N2": -0.91, "N3": -1.3, "H1": 0.48, "H2": 0.42, "H3": 0.05, "H4": 0.03, "H5": 0.44, "H6": 0.05}, "mean_basin_volumes_Å3": {"Ni": 13.3, "C": 7.4, "N": 13.0, "H": 4.6, "S": 26.3}}, "ground_state": {"method": "r²SCAN+rVV10", "program": "our DFT code", "energy_above_hull_meV_per_atom": 178, "magnetic_order": "none"}, "notes_on_the_results": {"notes": ["The remaining notes are on the crystal's structure and ground state.", "In our tests on crystals of molecules, so narrow a gap in r²SCAN+rVV10 was typically 40 to 50% narrower than HSE06's."]}, "run_times": {"this_property": ["Our DFT code, r²SCAN+rVV10 single point with Bader charges (50 atoms, 80 k-points): 22 s on 16 vCPUs (AMD EPYC)."]}}